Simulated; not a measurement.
{"formula": "PdAlSi", "space_group": "F-43m", "property": "relaxed structure and formation energy", "method": {"name": "r²SCAN", "program": "dft", "known_error": "On alloys and other crystals with few anions or none in our tests, it missed measured formation enthalpies by 0.05 eV per atom and volumes by 1.5% on average. Its competing phases and elements may have used any of our builds. Put on one zero, their energies agreed within 0.13 meV per atom in nine of ten, but about one magnetic run in fifty ended in another state."}, "notes": ["A learned potential took the relaxation's first steps, and DFT finished it. No distortion of lower symmetry was looked for, except any that an order of spins or orbitals brings, so the crystal may be unstable against one.", "The hull is built from a list of measured and predicted phases of these elements, in the same method. Most of those were relaxed by a learned potential and then loosely by DFT, which in a few left the potential's cell as it was.", "In our tests the cohesive energies of 22 transition metals missed by 0.4 eV per atom on average, and a compound carries its elements' errors in proportion.", "The states at the Fermi level are averaged over about 0.1 eV.", "The formation energy is relative to fcc Pd (ferromagnetic in r²SCAN, unlike the real metal; the moments lower that metal by about 10 meV per Pd atom), fcc Al and diamond Si.", "Our list of phases has no other structure of this formula, so none was compared."], "values": {"formation_energy_eV_per_atom": -0.498, "energy_above_hull_meV_per_atom": 120, "cohesive_energy_eV_per_atom": 4.62, "band_gap_eV": 0.0, "states_at_fermi_level_per_eV_per_atom": 0.32, "unenhanced_sommerfeld_coefficient_mJ_per_K2_per_mol_of_atoms": 0.75, "density_g_per_cm3": 5.53, "volume_Å3_per_atom": 16.15, "magnetic_order": "none", "dimensions_of_bonding": 3, "is_polar": false, "nearest_neighbours_Å": {"Pd–Al": 2.51, "Pd–Si": 2.51}, "neighbours": {"Pd": "4 Al at 2.51 Å and 4 Si at 2.51 Å", "Al": "4 Pd at 2.51 Å and 6 Si at 2.89 Å", "Si": "4 Pd at 2.51 Å and 6 Al at 2.89 Å"}, "lowest_mixture_of_other_formulas": [{"formula": "PdAl", "space_group": "P2_13", "share_of_atoms": 0.667, "formation_energy_eV_per_atom": -0.926, "structure_is_from": "the Materials Project"}, {"formula": "Si", "share_of_atoms": 0.333}], "energy_above_that_mixture_meV_per_atom": 120}, "structure": {"cell": {"a": 5.787}, "sites": [["Pd", "4a", 0, 0, 0], ["Al", "4c", 0.25, 0.25, 0.25], ["Si", "4d", 0.75, 0.75, 0.75]], "relaxed_in": "r²SCAN", "before_relaxation": {"source": "a calculated one from the Alexandria database", "space_group": "F-43m", "cell": {"a": 5.828}, "sites": [["Pd", "4a", 0, 0, 0], ["Al", "4c", 0.25, 0.25, 0.25], ["Si", "4d", 0.75, 0.75, 0.75]]}}, "notes_on_the_results": {"notes": ["No lower state came from starting with parallel spins."]}, "run_times": {"relaxation_and_ground_state": ["The learned potential PET-MAD, first guess at the structure, which DFT may not use (3 atoms): 11 s on 4 vCPUs (AMD EPYC).", "r²SCAN single point, 4 runs (3 atoms): from 6 s (6×6×6 k-mesh, spin-polarised) to 8 s (9×9×9 k-mesh, spin-polarised, light settings) on 4 vCPUs (Intel Xeon), summing to 27 s.", "r²SCAN relaxation, 2 runs (3 atoms): 11 s (9×9×9 k-mesh, 5 steps) and 20 s (16×16×16 k-mesh, 4 steps) on 4 vCPUs (Intel Xeon).", "r²SCAN single point with band energies (3 atoms, 1,024 k-points, bands at 145 k-points): 10 s on 4 vCPUs (Intel Xeon).", "Together these used 5.3 vCPU-minutes."]}}